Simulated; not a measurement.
{"material": "amorphous Sb₃₂Te₆₂Se₆", "family": "selector and phase-change alloys", "design": {"base": "Te", "second": "Se", "second_percent": 6, "third": "Sb", "third_percent": 32, "fourth": null, "fourth_percent": 0}, "nominal_atomic_percent": {"Sb": 32.0, "Se": 6.0, "Te": 62.0}, "method": "One cell of this glass, which learned potentials quenched from the melt and DFT then relaxed. One cell's values scatter about the glass's. The melts were cooled under a load, which was chosen to bring six trial glasses near their measured densities. So fast a quench leaves more disorder than a real glass has, and the composition may really crystallise or unmix. VASP then calculated the cells in r²SCAN+rVV10 at one k-point, without spin. A cell counts as relaxed if no force is over 0.15 eV/Å. A learned potential proposes how the ions follow a strain or a field, and directions in which it slides are pinned. That can leave one cell's modulus a fifth too high. The moduli are Voigt's averages, an upper bound. Neighbours are counted within 0.4 Å of the sum of their covalent radii but not across four-membered rings, and their means are over the atoms. The mean bond length averages each kind of bond's median. The formation energy is from the elements' crystals and molecules, whose runs had their own cutoff and k-meshes, with no correction. The electrons' responses are plain r²SCAN's. The spectrum is of independent electrons on a finer mesh, with the empty bands raised by HSE06's shift. Tauc's line is fitted where α is 100,000 to 400,000 per cm. The index is at 1550 nm, from that spectrum alone. The index leaves out the defects' absorption, below the Tauc gap or under 0.25 eV in r²SCAN. A nearly gapless cell's index can be a fifth from the others'.", "check_against_measurements": {"summary": "Against measurements on chalcogenide films and glasses, this method's mean error, and its root-mean-square error in a change, were: density 3% low and 4% (32 cases, and 1 with no value); Young's modulus 14% low and 20% (32 cases); index 7% high and 11% (18 cases); dielectric constant κ 4% high and 24% (8 cases, and 2 with no value); Tauc gap 22% low and 29% (27 cases). Over amorphous materials of all sorts, they were 1% high and 2% for 50 bond lengths, and 1% high and 13% for 53 coordination numbers. Between like materials the Tauc gap did no better than predicting no change. There were too few cases to judge dielectric constant κ. No formation energy or thermal conductivity was compared.", "properties": {"density": {"bar": "met", "least_change_taken_as_resolved": "10%"}, "Young's modulus": {"bar": "missed, with an error in a change of 20%, against a bar of 13% and 44% for predicting no change", "least_change_taken_as_resolved": "22%"}, "refractive index": {"bar": "missed, with an error in a change of 11%, against a bar of 3.5% and 22% for predicting no change", "least_change_taken_as_resolved": "13%"}, "mean bond length": {"bar": "missed, with an error in a change of 2.7% among films, against a bar of 2% and 22% for predicting no change", "least_change_taken_as_resolved": "4%"}, "mean coordination number": {"bar": "missed, with an error in a change of 13% (15% among films), against a bar of 10% and 69% for predicting no change", "least_change_taken_as_resolved": "17%"}}, "failed": {"Tauc gap, between like materials": "an error in a change of 29%, against a bar of 9% and 24% for predicting no change"}}, "atoms_in_the_cell": {"Sb": 32, "Se": 6, "Te": 62}, "density_g_per_cm3": 5.919, "youngs_modulus_gpa": 25.125, "mean_coordination": 2.68, "mean_bond_length_angstrom": 2.901, "formation_energy_ev_per_atom": 0.003, "bulk_modulus_gpa": 19.327, "shear_modulus_gpa": 9.789, "failures": [], "structure_from_the_learned_potential": {"cubic_cell_side_angstrom": 14.918, "positions_angstrom": {"Sb": [[5.532, 4.224, 11.027], [6.922, 9.453, 0.066], [6.416, 11.952, 11.099], [6.948, 14.352, 7.726], [13.239, 13.397, 6.367], [1.574, 5.279, 12.518], [4.75, 7.988, 7.271], [5.693, 13.407, 1.223], [12.765, 8.719, 9.265], [13.834, 1.485, 10.059], [10.897, 4.527, 8.42], [2.746, 4.194, 6.585], [1.768, 14.16, 3.707], [6.517, 5.712, 3.8], [8.591, 10.389, 7.772], [0.637, 9.641, 5.611], [4.279, 2.695, 4.642], [0.088, 8.88, 12.64], [6.232, 10.29, 4.331], [10.998, 10.765, 4.246], [14.841, 2.752, 1.94], [3.413, 0.452, 10.28], [11.931, 2.687, 14.281], [8.182, 4.253, 14.786], [4.173, 8.539, 11.907], [2.896, 9.828, 0.912], [0.367, 5.074, 8.94], [8.768, 1.564, 3.607], [4.33, 5.918, 0.303], [13.914, 9.474, 1.719], [11.123, 8.637, 13.784], [9.159, 12.645, 14.231]], "Se": [[10.228, 14.239, 3.248], [2.384, 7.731, 14.002], [3.348, 3.878, 13.803], [7.625, 11.687, 1.646], [1.188, 3.27, 10.708], [0.214, 13.693, 1.55]], "Te": [[11.27, 10.994, 0.524], [8.608, 10.497, 12.529], [12.29, 14.139, 9.047], [4.62, 0.59, 12.884], [5.07, 2.32, 8.965], [6.337, 6.748, 13.378], [2.982, 1.19, 1.957], [11.784, 2.787, 11.398], [9.056, 5.567, 11.133], [11.369, 10.914, 7.04], [10.068, 8.047, 9.264], [0.623, 12.134, 7.349], [7.797, 12.419, 5.779], [12.55, 4.527, 2.229], [7.233, 14.689, 12.511], [12.435, 14.514, 14.17], [10.62, 14.059, 12.1], [6.98, 5.58, 9.042], [9.063, 1.67, 0.632], [1.727, 4.824, 2.444], [10.69, 5.334, 13.674], [6.835, 3.506, 5.659], [6.321, 14.892, 3.624], [1.694, 7.989, 7.686], [3.226, 6.248, 10.342], [4.787, 11.059, 13.792], [13.582, 11.773, 3.732], [5.258, 8.293, 2.25], [10.009, 0.653, 6.308], [1.242, 8.268, 2.937], [14.576, 0.848, 5.183], [7.579, 8.195, 5.857], [3.806, 6.396, 4.958], [2.246, 14.252, 14.889], [14.761, 12.958, 10.221], [1.605, 1.181, 7.369], [2.03, 10.015, 10.396], [14.62, 14.779, 12.405], [13.443, 6.324, 10.726], [8.069, 2.991, 11.917], [9.504, 2.034, 8.653], [3.872, 12.023, 2.862], [13.488, 7.28, 14.738], [3.864, 0.21, 5.958], [2.43, 12.399, 11.778], [4.042, 10.418, 6.09], [6.239, 9.316, 9.828], [11.496, 2.962, 4.351], [14.775, 3.007, 14.089], [13.504, 7.731, 6.1], [9.203, 5.558, 2.351], [13.39, 3.306, 7.589], [9.549, 8.214, 1.567], [5.697, 3.808, 1.77], [11.842, 8.056, 3.855], [0.47, 4.564, 4.919], [12.576, 10.286, 11.738], [10.123, 5.131, 5.79], [8.677, 12.914, 9.528], [4.605, 13.128, 8.956], [0.417, 11.035, 14.512], [12.508, 0.452, 2.818]]}}, "structure_relaxed_by_dft": {"cubic_cell_side_angstrom": 15.103, "positions_angstrom": {"Sb": [[5.734, 4.291, 11.304], [7.139, 9.564, 0.175], [6.642, 12.282, 11.393], [6.752, 14.502, 7.888], [13.327, 13.469, 6.523], [1.688, 5.424, 12.515], [4.935, 8.058, 7.338], [5.651, 13.319, 1.046], [12.727, 8.718, 9.479], [14.002, 1.572, 9.929], [11.096, 4.766, 8.306], [2.771, 4.106, 6.636], [1.63, 14.245, 3.543], [6.546, 5.75, 3.785], [8.548, 10.585, 7.912], [0.601, 9.93, 5.776], [4.425, 2.641, 4.677], [0.174, 8.86, 12.719], [6.226, 10.443, 4.356], [11.171, 10.834, 4.321], [15.07, 2.642, 1.761], [3.252, 0.704, 10.123], [11.919, 2.672, 14.217], [8.261, 4.176, 14.994], [4.303, 8.636, 11.954], [2.997, 9.871, 0.971], [0.265, 5.242, 8.912], [8.797, 1.463, 3.881], [4.327, 5.904, 0.252], [14.113, 9.492, 1.857], [11.353, 9.005, 13.767], [9.427, 12.944, 14.644]], "Se": [[10.352, 14.289, 3.565], [2.464, 7.829, 14.103], [3.344, 3.905, 13.808], [7.696, 11.713, 1.744], [1.228, 3.478, 10.636], [0.36, 13.706, 1.353]], "Te": [[11.526, 11.128, 0.564], [8.797, 10.844, 12.85], [12.53, 14.332, 9.197], [4.666, 0.701, 13.129], [5.264, 2.406, 9.133], [6.397, 6.73, 13.558], [2.876, 1.284, 2.05], [11.814, 2.754, 11.248], [9.339, 5.546, 11.31], [11.349, 10.947, 7.106], [9.968, 8.361, 9.815], [0.463, 12.179, 7.57], [7.652, 12.598, 5.889], [12.585, 4.283, 2.017], [7.262, 14.829, 13.043], [13.021, 14.443, 14.239], [10.906, 14.171, 12.445], [7.243, 5.645, 9.3], [9.206, 1.639, 0.845], [1.52, 4.921, 2.367], [10.846, 5.314, 14.035], [6.919, 3.624, 5.739], [6.311, 0.03, 3.522], [1.773, 8.337, 8.092], [3.524, 6.278, 10.45], [4.982, 11.159, 14.049], [13.834, 11.756, 3.909], [5.267, 8.336, 2.197], [10.067, 0.755, 6.611], [1.357, 8.424, 2.944], [14.413, 0.678, 4.992], [7.609, 8.338, 5.94], [3.739, 6.454, 5.18], [2.691, 14.531, 14.916], [0.134, 13.33, 10.821], [1.795, 1.004, 7.526], [2.081, 10.076, 10.38], [15.0, 0.44, 12.55], [13.508, 6.32, 10.84], [8.343, 2.982, 12.167], [9.33, 2.533, 8.531], [3.894, 12.113, 2.933], [13.642, 7.477, 14.791], [4.015, 0.114, 5.94], [2.23, 12.377, 12.554], [4.052, 10.457, 6.156], [6.3, 9.599, 9.952], [11.582, 3.06, 4.322], [14.727, 3.337, 14.136], [13.722, 7.864, 6.164], [9.198, 5.709, 2.366], [13.492, 3.397, 7.529], [9.747, 8.356, 1.609], [5.706, 3.833, 1.777], [12.166, 8.12, 3.819], [0.499, 4.352, 4.914], [12.933, 10.484, 11.775], [10.375, 5.295, 5.577], [8.73, 13.21, 9.617], [4.484, 13.322, 9.264], [0.454, 11.117, 14.515], [12.586, 0.099, 2.784]]}}, "run_times": ["melt and quench on a learned NEP in LAMMPS, and an anneal on PET-MAD-S 1.6, 6 runs (100 atoms): 766 to 1,105 s each on 4 vCPUs (AMD EPYC, Intel Xeon).", "r²SCAN+rVV10 relaxation in VASP, 6 runs (100 atoms): 1,106 to 3,350 s each on 16 vCPUs (AMD EPYC, Intel Xeon).", "r²SCAN response to a field in VASP, 2 runs (100 atoms): 3,047 to 8,317 s each on 16 vCPUs (AMD EPYC, Intel Xeon).", "r²SCAN+rVV10 elastic constants in VASP, 6 runs (100 atoms): 1,031 to 2,066 s each on 16 vCPUs (AMD EPYC, Intel Xeon).", "HSE06 levels in VASP, 4 runs (100 atoms): 198 to 553 s each on 16 vCPUs (AMD EPYC, Intel Xeon).", "r²SCAN optical spectrum in VASP, 4 runs (100 atoms): 492 to 1,259 s each on 16 vCPUs (AMD EPYC, Intel Xeon).", "r²SCAN response to a field in VASP, with no result, 2 runs: 157 to 9,596 s each on 16 vCPUs (AMD EPYC)."]}